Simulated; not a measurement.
{"formula": "SrCa2Ni9", "space_group": "R-3m", "property": "magnetocrystalline anisotropy and orbital moments", "method": {"name": "r²SCAN with spin–orbit coupling, in the projected form, by second variation, summed by tetrahedra, without the spins' canting", "program": "dft", "known_error": "On 20 ferromagnetic metals in our tests, given their measured structures and orders, it had the measured easy direction for 16 and the anisotropy constant within a factor of two for 10, but another order can reverse its sign. r²SCAN has no unique form for spins that can tilt. On 60 random magnets with small cells, in the DFT code but with smearing, older PAW data and coarser k-meshes, the spin–orbit part in its multicollinear form, which we trust less, differed from the projected form's by a median of 21%, and had the other sign for 6."}, "notes": ["These values belong to the calculated collinear order, which may well not be the real one, and another order would have others.", "The anisotropy field is 2K/M, the magnetic hardness is √(K/μ₀M²), and the bound on the energy product is for a coercivity as large as that field.", "The anisotropy is for 0 K, and includes the dipolar energy. We haven't tested the orbital moments against measurements.", "An element's sites are numbered as they come in the structure.", "The remaining notes are on the crystal's structure and ground state.", "r²SCAN can give a metal moments that are too large, or that the real one lacks, and can choose the wrong order."], "caution": "The crystal's structure or ground state is in some doubt; see the notes after the results.", "values": {"anisotropy_constant_MJ_per_m3": 0.24, "anisotropy_energy_meV_per_magnetic_atom": 0.029, "easy_axis": "c", "direction_is_clear_of_the_k_point_error": true, "anisotropy_field_T": 2.9, "magnetic_hardness_parameter": 2.68, "bound_on_the_energy_product_kJ_per_m3": 8, "spin_magnetisation_T": 0.2, "orbital_moments_μB": {"spins along c": {"Ni1": 0.025, "Ni2": 0.04, "Ni3": 0.034}, "spins along a": {"Ni1": 0.025, "Ni2": 0.044, "Ni3": 0.032}}}, "structure": {"cell": {"a": 5.019, "c": 24.02}, "sites": [["Sr", "3a", 0, 0, 0], ["Ca", "6c", 0, 0, 0.141], ["Ni", "3b", 0, 0, 0.5], ["Ni", "6c", 0, 0, 0.3319], ["Ni", "18h", 0.165, 0.835, 0.4145]], "relaxed_in": "r²SCAN", "starting_structure": "a calculated one from the Alexandria database"}, "ground_state": {"method": "r²SCAN", "program": "dft", "energy_above_hull_meV_per_atom": 26, "magnetic_order": "ferromagnetic", "kind_of_order_is_decided_in_this_method": false}, "notes_on_the_results": {"notes": ["Spin–orbit coupling is added to the collinear state by second variation. In r²SCAN the spin moments within atomic spheres are Sr −0.04, Ca −0.06, Ni1 0.32, Ni2 0.50, Ni3 0.43 μB.", "The easy axis is c. Spins at right angles to it, along a, cost 0.0285 meV per magnetic atom more, so K = 0.236 MJ/m³, to within about 0.019 from the k-points and how they are summed.", "In meV per magnetic atom, the energy along a less that along c is made of +0.0236 from spin–orbit coupling in second variation with smearing, +0.0046 from removing the smearing and +0.0004 from the dipolar fields between the atoms (without a sample's shape). Half the change in each element's spin–orbit energy is Sr +0.0004, Ca +0.0000, Ni +0.0226. That splits what two elements cause together equally between them, and would add up to the first part if second order were exact.", "Orbital moments are means over a site's atoms, projected on orthogonalised (Löwdin) atomic orbitals, in second variation, and positive where parallel to the atom's spin.", "The dipolar part is summed over the spin density of the run without spin–orbit coupling. It leaves out each atom's field on itself, taking an atom to be all the points that lie nearest to it.", "In its projected form, r²SCAN sees the spin density only along the direction that is being tested, so a tilt of the spins away from that direction has no exchange field. Symmetry lets the spins cant when they lie along some of these directions. The projected form leaves out the energy of that canting, which can exceed the whole anisotropy, and reverse its sign.", "The finest k-mesh has 2,048 points. The directions' energies are summed on it by tetrahedra, which have no smearing but converge more slowly with the k-mesh. The density, the spin and orbital moments and the elements' shares have a Gaussian smearing of 0.1 eV. The PAW data and the cutoff, of 528 eV, are the defaults of the DFT code.", "The remaining notes are on the crystal's structure and ground state.", "The magnetic order is undecided, since the lowest states are too close to rank with confidence."]}, "run_times": {"this_property": ["r²SCAN single point (12 atoms, 256 k-points, spin-polarised): 27 s on 4 vCPUs (Intel Xeon).", "NumPy and SciPy, dipolar sum over the spin density: 7 s on 4 vCPUs (Intel Xeon).", "r²SCAN single point with force-theorem magnetic anisotropy, continued from the converged state (12 atoms, 256 k-points, 2,048-point k-mesh for the non-self-consistent bands, spin-polarised): 4.5 min on 4 vCPUs (Intel Xeon).", "Together these used 20 vCPU-minutes."]}}